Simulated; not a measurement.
{"formula": "Ca(N3)2", "space_group": "Fddd", "property": "electronic permittivity and Born charges", "method": {"name": "HSE06 perturbation theory, with the ions held, on the structure from r²SCAN", "program": "dft", "known_error": "In our tests of HSE06 on 19 crystals without moments, the electronic permittivity was typically 2% from the measured one, and at worst 35% too low."}, "notes": ["The indices and the reflectance, at normal incidence, hold well below the gap and above the vibrations, and the polarisability is by Clausius and Mossotti's relation. A single permittivity is a mean over directions, and the single index and the reflectance follow from the mean electronic permittivity. The principal indices are listed lowest first, and the birefringence is their spread.", "Tensors have x along a and y in the plane of a and b, and a Born tensor is that of the atom at its site's listed position, with a row for each direction of the field. An element's sites are numbered in the structure's order.", "The structure's stability wasn't tested in HSE06.", "The remaining notes are on the crystal's structure and ground state.", "r²SCAN makes azides too stable beside N₂. So an azide can seem stable though the real one would release energy by giving off N₂.", "The gap in r²SCAN is typically 20 to 30% too narrow, by our tests."], "caution": "The crystal's structure or ground state is in some doubt; see the notes after the results.", "values": {"electronic_permittivity": 2.94, "refractive_index": 1.72, "principal_refractive_indices": [1.499, 1.746, 1.88], "birefringence": 0.381, "reflectance_below_the_gap": 0.069, "electronic_polarisability_Å3_per_formula_unit": 8.64, "electronic_permittivity_tensor": [[3.53, 0, 0], [0, 3.05, 0], [0, 0, 2.25]], "born_charges_e": [{"site": "Ca", "mean": 2.79, "tensor": [[3.32, 0, 0], [0, 2.81, 0], [0, 0, 2.23]]}, {"site": "N1", "mean": 1.33, "tensor": [[2.35, -1.96, 0], [-1.75, 1.62, 0], [0, 0, 0.01]]}, {"site": "N2", "mean": -1.36, "tensor": [[-2.01, 1.11, 0.05], [1.06, -1.51, 0.09], [0.09, 0.14, -0.56]]}]}, "structure": {"origin_choice": 2, "cell": {"a": 5.909, "b": 11.049, "c": 11.28}, "sites": [["Ca", "8a", 0.125, 0.125, 0.125], ["N", "16g", 0.125, 0.125, 0.4994], ["N", "32h", 0.0261, 0.3065, 0.9986]], "relaxed_in": "r²SCAN", "starting_structure": "a calculated one from the Materials Project"}, "ground_state": {"method": "r²SCAN", "program": "dft", "energy_above_hull_meV_per_atom": 86, "magnetic_order": "none"}, "notes_on_the_results": {"notes": ["The remaining notes are on the crystal's structure and ground state.", "Learned potentials relaxed some other structures of this formula and put them higher, and DFT didn't calculate them, so one may still be lower."]}, "run_times": {"this_property": ["HSE06 single point (14 atoms, 3×3×3 k-mesh): 7 s on 16 vCPUs (AMD EPYC).", "HSE06 DFPT permittivity and Born charges with their ground state (14 atoms, 3×3×3 k-mesh, 4×4×4 k-mesh for the field's response in a reduced basis, 6×6×6 k-mesh for the sum of the electric susceptibility, 2×2×2 k-mesh for the exact exchange in that response): 12 min on 16 vCPUs (AMD EPYC).", "Together these used 3.4 vCPU-hours."]}}